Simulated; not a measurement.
{"formula": "BaAgSb", "space_group": "P6_3/mmc", "property": "point defect", "of": {"defect": "Sb vacancy"}, "method": {"name": "DD-RSH-CAM supercell at one k-point, with the atoms held where r²SCAN+rVV10 left them after a search in PBEsol, and corrected for its size", "program": "VASP 6.6.1, with our DFT code for the band gap and the permittivities, and pydefect 0.10.1 for the correction", "known_error": "Seven anion vacancies' levels were 0.2 eV from measured ones on average."}, "notes": ["Charges from +3 to −1 were calculated, in a supercell of 48 atoms whose images lie 9.7 Å apart. There, at one mean-value k-point, away from Γ, VASP relaxed twelve defect structures with PBEsol, and then, with r²SCAN+rVV10, the best at each charge that the defect held. A relaxation stops, often at its first step in the second functional, once it is predicted to gain under 4 meV more in the first or 8 meV in the second, and that gain is counted. One that runs out of steps may have up to 50 meV left. The size correction (after Kumagai and Oba) uses a static permittivity of 19 to 20 by axis.", "The remaining notes are on the crystal's structure and ground state.", "With spin–orbit coupling a gap in r²SCAN+rVV10 is usually too narrow, so it needn't be nearer the real one than the gap without."], "caution": "Some of these results are doubtful; see the notes after them.", "structure": {"cell": {"a": 4.843, "c": 9.202}, "sites": [["Ba", "2a", 0, 0, 0], ["Ag", "2c", "1/3", "2/3", 0.25], ["Sb", "2d", "1/3", "2/3", 0.75]], "relaxed_in": "r²SCAN+rVV10", "starting_structure": "a calculated one from the Materials Project"}, "values": {"host_band_gap_eV": 0.43, "stable_charges": [1, 0], "further_charges_may_be_stable": true, "transition_levels": [{"charges": "+1/0", "above_valence_band_eV": null, "below_conduction_band_eV": null}]}, "ground_state": {"method": "r²SCAN+rVV10", "program": "our DFT code", "energy_above_hull_meV_per_atom": 0, "magnetic_order": "none"}, "notes_on_the_results": {"notes": ["VASP then ran DD-RSH-CAM on two of the defect's structures and on the perfect cell, with the atoms held. Those are the states that were stable in r²SCAN or might become so, and the hybrid hasn't tested any other charge. The valence-band top is the perfect cell's highest level, moved by r²SCAN's step from its k-point to the true top, and the gap of 0.4 eV is DD-RSH-CAM's by our DFT code. These values leave out spin–orbit coupling, which narrows the ground state's gap by 0.16 eV. DD-RSH-CAM's share of exact exchange falls from 100% at short range to 8% at long range, which is the inverse of the crystal's electronic permittivity, and is half way between at 0.4 Å.", "As the Fermi level rises through the gap, the defect's charge goes from +1 to 0. (+1/0) isn't settled: at a charge of 0, the search for a trapped electron found only one that has at most a quarter of its orbital on any one atom, and whose depth this method can't give. It isn't known whether the defect can turn negative.", "Counting from the valence-band top, the study from r²SCAN+rVV10's energies, in HSE06's gap of 0.5 eV, has (+1/−1) unsettled at 0.39 eV. Not all of that study's levels are settled.", "At a charge of +1, its 3 nearest Ag (at first 2.80 Å away) move about 0.1 Å outwards.", "The remaining notes are on the crystal's structure and ground state.", "In r²SCAN+rVV10, a gap as narrow as this crystal's is often half the real one, or less."]}, "run_times": {"this_property": ["Our DFT code, r²SCAN DFPT permittivity and Born charges with their ground state (6 atoms, 256 k-points, further k-points of its own for the field's response): 36 s on 16 vCPUs (AMD EPYC).", "Our DFT code, RPA@r²SCAN dielectric matrix at one q-point with its ground state (6 atoms, 4 k-points, 780 empty bands, 150 eV screening cutoff): 9 s on 16 vCPUs (AMD EPYC).", "Our DFT code, DD-RSH-CAM single point (6 atoms, 108 k-points): 32 s on 16 vCPUs (AMD EPYC).", "Our DFT code, r²SCAN single point, 2 runs (6 atoms): 6 s (75 k-points) and 8 s (256 k-points) on 4 vCPUs (AMD EPYC).", "Our DFT code, r²SCAN single point with band energies, 4 runs (6 atoms): from 5 s (144 k-points, bands at 4 k-points) to 11 s (196 k-points, bands at 84 k-points) on 4 vCPUs (AMD EPYC), summing to 30 s.", "Our DFT code, HSE06 single point (6 atoms, 108 k-points): 20 s on 16 vCPUs (AMD EPYC).", "Our DFT code, r²SCAN DFPT Γ-point phonons, permittivity and Born charges with their ground state (6 atoms, 196 k-points, 726-point k-mesh for the density and further k-points of its own for the field's response): 65 s on 16 vCPUs (AMD EPYC).", "pydefect, finite-size charge corrections, 21 runs: 2 to 4 s each on 4 vCPUs, summing to 53 s.", "Its runs, timed or not, include those on the perfect crystal, and the semilocal search for the defect's structures."]}}